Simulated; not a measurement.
{"formula": "Mn3OF8", "space_group": "Cc", "property": "magnetic ordering temperature, exchange couplings and magnons", "method": {"name": "r²SCAN+U (U = 1.7 eV on Mn) fit to collinear orders' energies, with a classical Monte Carlo", "program": "The DFT code and UppASD 6.0.2", "known_error": "On oxides and fluorides with a U it was mostly too low, and came within a quarter of the measured ordering temperature for 7 of 9 in our first test but only 1 of 11 in a second, where it gave 0.1 to 2 times the measured one, and it was far too high for a ferromagnetic iodide."}, "notes": ["The couplings are from the energies of collinear orders, with the relaxed crystal held. 23 runs were made, in cells of up to 48 atoms. The k-meshes have 36 to 72 points.", "The Curie–Weiss temperature is much rougher than an ordering temperature, and can have the wrong sign where couplings compete.", "A coupling's neighbours are the number of such pairs that an atom of its first site has, on average.", "With a U the couplings and magnons may still be too strong. Classical spins order too low, which can hide that in the temperature.", "An element's sites are numbered as they come in the structure.", "The remaining notes are on the crystal's structure and ground state.", "In our tests on five chlorides and bromides, the gap in r²SCAN with a U was up to 1.5 eV too narrow. We have tested no fluoride, whose gap may be several eV too narrow.", "r²SCAN+U can choose the wrong magnetic order, or give one to a crystal that really has none."], "values": {"curie_temperature_K": 129, "mean_field_temperature_K": 215, "curie_weiss_temperature_K": 210, "model_keeps_the_order": true, "magnon_bandwidth_meV": 59, "spin_wave_stiffness_meV_Å2": 48, "exchange_stiffness_pJ_per_m": 1.5, "mean_spins_with_what_they_induce_μB": {"Mn1": 4.0, "Mn2": 3.0, "Mn3": 4.0}, "chief_couplings": [{"pair": "Mn1–Mn2", "distance_Å": 3.28, "neighbours": 1, "J_meV": 16.9}, {"pair": "Mn1–Mn2", "distance_Å": 3.62, "neighbours": 1, "J_meV": 2.8}, {"pair": "Mn1–Mn2", "distance_Å": 3.72, "neighbours": 1, "J_meV": 13.0}, {"pair": "Mn2–Mn3", "distance_Å": 3.61, "neighbours": 1, "J_meV": 2.4}, {"pair": "Mn2–Mn3", "distance_Å": 3.72, "neighbours": 1, "J_meV": 15.7}, {"pair": "Mn1–Mn3", "distance_Å": 3.61, "neighbours": 1, "J_meV": 5.5}, {"pair": "Mn1–Mn3", "distance_Å": 3.69, "neighbours": 1, "J_meV": 3.0}, {"pair": "Mn1–Mn3", "distance_Å": 3.73, "neighbours": 1, "J_meV": 19.9}, {"pair": "Mn1–Mn1", "distance_Å": 4.97, "neighbours": 2, "J_meV": 2.9}]}, "structure": {"cell": {"a": 8.558, "b": 4.969, "c": 13.345, "beta": 91.76}, "sites": [["Mn", "4a", 0, 0.0183, 0], ["Mn", "4a", 0.1625, 0.4559, 0.1554], ["Mn", "4a", 0.3282, 0.0352, 0.827], ["O", "4a", 0.1532, 0.1726, 0.0783], ["F", "4a", 0.0075, 0.3492, 0.2366], ["F", "4a", 0.0251, 0.3459, 0.5813], ["F", "4a", 0.1537, 0.0985, 0.4113], ["F", "4a", 0.1885, 0.2239, 0.7453], ["F", "4a", 0.3087, 0.2863, 0.2416], ["F", "4a", 0.329, 0.3908, 0.5849], ["F", "4a", 0.3515, 0.3452, 0.9121], ["F", "4a", 0.4646, 0.1476, 0.4077]], "relaxed_in": "r²SCAN+U (U = 1.7 eV on Mn)", "starting_structure": "a calculated one from the Materials Project"}, "ground_state": {"method": "r²SCAN+U", "program": "dft", "energy_above_hull_meV_per_atom": 53, "magnetic_order": "ferromagnetic"}, "notes_on_the_results": {"notes": ["They are fitted to E = −Σ J e·e over pairs of unit vectors, so a positive J favours parallel spins. There are 16 couplings, out to 5.0 Å, which take in those of longer bonds. Of the couplings, 7 are too small to tell from none, and taken as none. The fit has no separate term for 2 bonds within that reach, the shortest at 4.97 Å, so their couplings are either missing or taken in by others. The fit misses the energies by 0.52 meV per spin, where those energies span 53 meV per spin.", "All of one atom's couplings add up to: Mn1 +67.0, Mn2 +50.8, Mn3 +46.5 meV.", "In the model this order is stable against every small turn, so no spiral, canting or other order lies lower.", "The magnons are from linear spin-wave theory without anisotropy. Their stiffness is the geometric mean of three principal values that run from 24 to 69 meV Å².", "With the same couplings, quantum spins that all had one S would have mean-field and Curie–Weiss temperatures (S + 1)/S times as large as these classical ones. But the model's moments differ in size, and if the real spins do too, no such factor holds."]}, "run_times": {"this_property": ["r²SCAN+U single point, 23 runs (spin-polarised): from 20 s (24 atoms, 72 k-points) to 73 s (48 atoms, 36 k-points) on 16 vCPUs (AMD EPYC), summing to 17 min.", "UppASD, classical Heisenberg Monte Carlo temperature scan with the model's ground state and spin waves (6 spins and 18 couplings per cell, supercells of some thousands of spins): 22 s on 16 vCPUs (AMD EPYC).", "Together these used 4.5 vCPU-hours."]}}